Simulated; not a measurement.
{"material": "amorphous As₃₅Ge₂₃Ag₅Se₃₇", "nominal_atomic_percent": {"Ag": 5.0, "As": 35.0, "Ge": 23.0, "Se": 37.0}, "how_its_cells_were_made": "The learned potential PET-MAD-S 1.6 cooled 6 melts of about 100 atoms (starting temperature 1000 to 1100 K) at 7.9 to 8.9 K/ps, under 1 GPa and with its pressure corrected to DFT's, to 45% of their starting temperature, and then to 300 K in a few ps. VASP, in r²SCAN+rVV10 without spin, then relaxed each glass's atoms and volume at 0 K. The melts were cooled under a load, which was chosen to bring six trial glasses near their measured densities. So fast a quench leaves more disorder than a real glass has, and the composition may really crystallise or unmix.", "cell": "Number 6 of 6. One cell's values scatter about the glass's.", "atoms_in_the_cell": {"Ag": 5, "As": 35, "Ge": 23, "Se": 37}, "structure": {"method": "A learned potential's quench, last relaxed in r²SCAN+rVV10 by our DFT code.", "cubic_cell_side_angstrom": 13.834, "positions_angstrom": {"Ag": [[0.1, 4.66, 1.32], [4.17, 7.35, 10.92], [7.02, 9.97, 3.3], [3.12, 5.61, 4.53], [2.51, 10.24, 11.94]], "As": [[2.53, 0.74, 10.33], [8.57, 11.42, 8.13], [7.83, 11.15, 5.76], [8.5, 3.39, 1.81], [13.04, 12.57, 12.58], [11.76, 13.31, 10.54], [8.8, 6.31, 4.21], [4.73, 10.47, 10.29], [3.17, 11.6, 8.7], [4.19, 10.7, 6.61], [7.89, 0.52, 3.92], [5.41, 7.3, 0.59], [6.3, 13.08, 5.39], [13.29, 6.88, 9.28], [8.07, 1.93, 7.14], [6.33, 9.65, 0.39], [2.76, 3.93, 8.81], [4.12, 10.59, 0.15], [3.99, 12.41, 4.87], [0.19, 9.07, 10.14], [1.57, 12.85, 11.9], [6.97, 1.74, 0.67], [11.67, 4.01, 10.01], [6.96, 9.62, 8.8], [1.58, 1.27, 4.13], [0.72, 10.24, 0.69], [6.62, 6.8, 11.53], [11.3, 7.46, 6.79], [5.14, 1.98, 2.4], [6.86, 3.26, 3.65], [6.27, 9.36, 6.4], [5.85, 0.74, 7.24], [8.72, 8.12, 2.61], [8.84, 7.5, 6.34], [13.47, 5.3, 11.14]], "Ge": [[1.67, 2.77, 6.95], [12.55, 5.99, 13.47], [2.92, 7.28, 0.65], [10.42, 12.26, 2.31], [11.95, 0.6, 13.81], [1.58, 6.02, 8.23], [7.03, 13.19, 8.93], [1.33, 2.95, 10.79], [12.18, 9.55, 0.99], [6.6, 4.25, 0.41], [11.11, 5.11, 3.83], [13.68, 3.99, 5.79], [6.35, 5.56, 4.16], [12.19, 10.38, 9.19], [2.36, 13.45, 0.3], [7.91, 7.36, 9.49], [4.07, 4.0, 11.89], [1.67, 9.66, 8.26], [4.05, 3.45, 0.69], [2.95, 8.95, 5.15], [8.92, 7.77, 12.63], [11.08, 3.22, 12.26], [10.95, 8.92, 3.04]], "Se": [[7.39, 9.77, 12.06], [2.01, 1.81, 0.96], [4.69, 12.88, 0.34], [0.82, 9.92, 6.06], [1.02, 0.54, 6.41], [12.23, 7.44, 4.43], [13.16, 2.61, 13.35], [10.52, 11.14, 10.68], [13.22, 12.48, 8.79], [3.21, 2.8, 5.02], [2.63, 5.17, 1.85], [8.3, 5.69, 7.83], [5.2, 5.74, 6.13], [11.49, 0.54, 2.32], [1.42, 8.45, 2.17], [9.44, 0.37, 5.79], [10.43, 11.06, 0.31], [8.04, 12.42, 2.4], [3.26, 7.77, 8.31], [12.04, 8.29, 12.84], [11.23, 9.85, 7.1], [10.03, 7.78, 10.38], [6.65, 4.34, 11.69], [8.51, 1.21, 9.41], [4.34, 10.58, 3.41], [5.76, 12.58, 10.87], [11.4, 11.07, 4.07], [13.64, 2.99, 3.61], [2.01, 7.47, 12.35], [9.88, 1.19, 12.68], [13.18, 2.21, 9.42], [5.3, 7.39, 2.99], [4.52, 1.64, 11.3], [1.08, 12.24, 1.96], [0.92, 6.16, 5.89], [11.36, 4.31, 6.2], [10.24, 5.09, 13.42]]}}, "density": {"method": "The volume that VASP's r²SCAN+rVV10 gave after the learned potential's quench.", "known_error": "It was about 4% under the measured density in 32 chalcogenide glasses and films.", "g_per_cm3": 4.86}, "thermal_conductivity": {"method": "Calculated by the harmonic theory of Allen and Feldman, in r²SCAN+rVV10 without spin, by our plane-wave PAW DFT code. That relaxed the cell's atoms again at its volume, to 0.003 eV/Å, and found its force constants by perturbation theory, at 420 eV and Γ. They were interpolated to 4×4×4 wavevectors. The long-ranged forces of the Born charges are left out in this cell, and the levels there are smeared by 0.05 eV. A mode's diffusivity sums its couplings to the others by the heat flux, and we gave that sum's delta function a Gaussian's standard deviation of 0.41 meV, which is four spacings of the lower half of the modes. The modes have Bose–Einstein statistics, and the structure is frozen at every temperature. Anharmonicity, the long free paths of sound waves, any electrons' heat and a film's interfaces are left out.", "known_error": "It usually reads low, and it failed its check on changes. For about 35 chalcogenide glasses and films at room temperature, it gave a median of about 0.75 of the measured value, and 0.6 to 1.15 for eight in ten. Most bulk selenides read about 0.7, as did Ge₂Sb₂Te₅, the best-measured film, while one laboratory's films and two Te-rich glasses mostly read high. It followed the changes among bulk Ge–Ga–Se glasses, but among like tellurides it did worse than assuming none. Other temperatures are unchecked, and many such glasses soften or crystallise below 600 K.", "at_300_k_w_per_m_k": 0.162, "along_x_y_and_z_at_300_k_w_per_m_k": [0.164, 0.16, 0.162], "by_temperature_w_per_m_k": {"100 K": 0.145, "150 K": 0.155, "200 K": 0.159, "250 K": 0.161, "300 K": 0.162, "400 K": 0.163, "500 K": 0.164, "600 K": 0.164}, "notes_on_the_results": {"cautions": ["Its response to a field was very uneven, or off by over 10% by the program's estimate, so it was run again without the field."]}}, "run_times": ["r²SCAN+rVV10 relaxation, perturbation theory with a field and Allen–Feldman sums in our DFT code (100 atoms): 4,119 s on 16 vCPUs (AMD EPYC).", "r²SCAN+rVV10 relaxation, perturbation theory and Allen–Feldman sums in our DFT code (100 atoms): 3,100 s on 16 vCPUs (AMD EPYC)."]}